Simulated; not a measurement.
{"formula": "La2Ir3ZnAs4", "space_group": "P-4m2", "property": "orbital make-up of the electronic states", "method": {"name": "r²SCAN, with Löwdin's projections of the states", "program": "our DFT code", "known_error": "In our tests on 61 crystals, our DFT code and VASP agreed within 0.05 eV on a centre and 1 point on a share nine times in ten, but another choice of orbitals often changes a share by 10 to 60% of itself, and typically moves a centre by 0.1 eV, or by 0.3 for an early metal's d and 0.7 for a metal's p."}, "notes": ["Our DFT code projects the states on free atoms' orbitals, made orthogonal by Löwdin's method, and our own script averages over energy, so counts and shares are approximate.", "A shell's centre is the mean energy of the middle 80% of its filled states, over all its element's atoms, and its marks are the means around their 10% and 90% points. Its count includes its share of the bonds, so a formally empty shell has one too.", "In our tests against measurement (in arXiv:1505.05245 and arXiv:2007.11150), r²SCAN put the d states of Zn and Cd 1.6 to 3.2 eV too high.", "Energies are from the Fermi level, and states are counted down to −12 eV, or −17 for La 5d, Zn 3d, As 4s and As 4p. A shell may have gaps between its marks, so its centre is a mean and needn't be a level. Weight in a distant band can pull a mark far out, and the centre too.", "Densities of states are of both spins, and are converged to about 5%, except beside narrow peaks and in dips. Those at the Fermi level are averaged over about 0.1 eV, so beside a steep edge they take in its tail.", "The rest of the states lies in shells that aren't named, such as most elements' outer s, or in no orbital, as between the atoms. Most metals' empty p shells aren't projected on, so their neighbours' counts and shares take in part of that weight.", "The d shell of La is wide enough to take in part of the neighbours' states, so its weight in the filled states and at the Fermi level can be too high.", "The f shell of La is empty in the free atom, so its count is mixed in from other states, and its weight in the filled states and at the Fermi level depends much on the projection.", "These states are calculated without spin–orbit coupling, which would split Ir 5d."], "structure": {"cell": {"a": 4.385, "c": 9.915}, "sites": [["La", "2g", 0, 0.5, 0.2559], ["Ir", "1a", 0, 0, 0], ["Ir", "2g", 0, 0.5, 0.6132], ["Zn", "1b", 0.5, 0.5, 0], ["As", "1c", 0.5, 0.5, 0.5], ["As", "1d", 0, 0, 0.5], ["As", "2g", 0, 0.5, 0.8632]], "relaxed_in": "r²SCAN", "starting_structure": "a calculated one from the Alexandria database"}, "values": {"filled_shells": {"La 5d": {"electrons_per_atom": 2.3, "centre_eV": -2.95, "lower_mark_eV": null, "upper_mark_eV": -0.5}, "La 4f": {"electrons_per_atom": 0.2, "centre_eV": -1.77, "lower_mark_eV": -5.1, "upper_mark_eV": -0.2}, "Ir 5d": {"electrons_per_atom": 8.0, "centre_eV": -2.98, "lower_mark_eV": -5.5, "upper_mark_eV": -1.0}, "Zn 3d": {"electrons_per_atom": 9.9, "centre_eV": -8.02, "lower_mark_eV": -8.1, "upper_mark_eV": -7.7}, "As 4s": {"electrons_per_atom": 1.6, "centre_eV": -12.04, "lower_mark_eV": -13.1, "upper_mark_eV": -6.4}, "As 4p": {"electrons_per_atom": 3.5, "centre_eV": -4.51, "lower_mark_eV": -6.9, "upper_mark_eV": -1.2}}, "states_at_the_fermi_level_per_eV_per_atom": 0.38, "mean_states_per_eV_per_atom_in_ranges_from_the_fermi_level": {"−1.5 to 0 eV": 0.59, "−0.3 to 0 eV": 0.42, "0 to 0.3 eV": 0.34, "0 to 1.5 eV": 0.31}, "shares_at_the_fermi_level_percent": {"Ir 5d": 34, "As 4p": 24, "La 5d": 20, "As 4s": 5, "La 4f": 5, "the rest": 11}, "states_at_the_fermi_level_per_eV_per_atom_of_its_element": {"La 5d": 0.39, "La 4f": 0.092, "Ir 5d": 0.44, "Zn 3d": 0.011, "As 4s": 0.046, "As 4p": 0.23}}, "ground_state": {"method": "r²SCAN", "program": "our DFT code", "energy_above_hull_meV_per_atom": 97, "magnetic_order": "none"}, "notes_on_the_results": {"notes": ["Part of La 5d lies far down, among the s bands, which pull its lower mark down to −9.3 eV, so that isn't given as a value.", "Within 1.5 eV of the Fermi level the density of states, per eV and atom and averaged over about 0.1 eV, is highest (0.79) at −1.30 eV. Within 1.5 eV of the Fermi level it is lowest (0.15) at +0.95 eV."]}, "run_times": {"this_property": ["Our DFT code, r²SCAN single point with density of states (10 atoms, 256 k-points, 1,575-point k-mesh for the density of states): 33 s on 16 vCPUs (AMD EPYC)."]}}